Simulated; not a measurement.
{"material": "amorphous As₃₆Ga₆Te₅₈", "nominal_atomic_percent": {"As": 36.0, "Ga": 6.0, "Te": 58.0}, "how_its_cells_were_made": "A learned potential (a NEP) cooled 6 melts of about 100 atoms (starting temperature 1200 K) at 0.7 K/ps, under 0.3 GPa, and another, PET-MAD, annealed them. VASP, in r²SCAN+rVV10 without spin, then relaxed each glass's atoms and volume at 0 K. The melts were cooled under a load, which was chosen to bring six trial glasses near their measured densities. So fast a quench leaves more disorder than a real glass has, and the composition may really crystallise or unmix.", "cell": "Number 2 of 6. One cell's values scatter about the glass's.", "atoms_in_the_cell": {"As": 36, "Ga": 6, "Te": 58}, "structure": {"method": "A learned potential's quench, last relaxed in r²SCAN+rVV10 by our DFT code.", "cubic_cell_side_angstrom": 14.786, "positions_angstrom": {"As": [[3.62, 10.32, 13.8], [14.05, 4.33, 8.89], [8.93, 0.74, 13.45], [9.98, 3.15, 8.17], [3.18, 7.28, 5.29], [4.64, 9.94, 2.64], [3.42, 4.7, 1.06], [6.36, 8.61, 3.87], [12.33, 12.79, 4.84], [11.46, 6.57, 7.63], [6.58, 11.46, 2.22], [11.63, 2.39, 11.85], [13.1, 4.94, 6.64], [5.22, 8.46, 6.07], [11.99, 5.95, 1.61], [8.39, 1.46, 7.14], [11.77, 2.83, 6.47], [14.22, 11.68, 3.67], [4.75, 8.65, 0.52], [11.65, 3.66, 0.66], [3.56, 7.05, 12.51], [9.77, 12.7, 8.78], [8.68, 13.38, 12.22], [11.11, 5.33, 3.86], [10.26, 14.35, 10.57], [1.18, 12.41, 5.38], [11.42, 0.81, 13.76], [12.1, 11.85, 8.65], [14.1, 8.46, 11.73], [6.19, 12.15, 7.28], [5.47, 13.05, 0.57], [5.04, 4.16, 3.88], [7.17, 6.11, 10.51], [13.23, 7.6, 13.93], [9.84, 6.78, 0.76], [4.15, 2.49, 7.07]], "Ga": [[5.11, 0.94, 10.22], [1.32, 13.7, 9.18], [0.93, 1.22, 5.22], [3.34, 1.06, 13.59], [2.9, 9.93, 8.46], [8.73, 12.86, 5.17]], "Te": [[9.12, 5.38, 7.07], [7.0, 6.95, 12.95], [4.3, 3.33, 9.57], [8.19, 10.61, 6.38], [4.77, 6.92, 9.67], [1.23, 6.66, 11.24], [1.63, 13.91, 13.17], [7.86, 10.07, 0.36], [10.34, 14.47, 6.78], [12.97, 4.15, 13.23], [9.09, 3.88, 14.63], [14.34, 13.36, 1.68], [14.27, 8.98, 6.86], [10.36, 12.51, 3.14], [1.99, 7.52, 7.64], [5.96, 6.28, 2.61], [11.77, 10.57, 6.32], [14.01, 2.51, 3.68], [8.81, 10.15, 10.7], [10.26, 9.11, 2.09], [5.73, 0.88, 12.7], [9.57, 1.48, 3.86], [8.88, 4.04, 3.21], [10.41, 11.95, 13.7], [4.07, 10.86, 6.18], [8.16, 14.25, 0.88], [5.45, 4.7, 6.39], [12.42, 0.42, 2.75], [7.58, 0.28, 9.36], [14.62, 14.17, 6.91], [1.72, 3.27, 6.67], [3.92, 13.68, 9.08], [2.79, 12.1, 0.76], [9.97, 7.62, 4.49], [4.94, 9.68, 10.09], [2.22, 3.26, 12.52], [1.1, 3.77, 0.27], [4.75, 4.71, 12.93], [6.36, 13.9, 5.3], [0.83, 11.09, 9.54], [5.95, 11.53, 13.22], [2.5, 7.26, 0.36], [0.22, 10.65, 12.88], [12.1, 5.71, 10.03], [9.31, 3.63, 11.84], [1.83, 8.98, 3.71], [14.3, 7.66, 4.44], [0.26, 0.46, 10.98], [6.57, 1.42, 2.15], [12.32, 13.48, 12.34], [13.44, 9.94, 0.37], [8.55, 7.87, 9.11], [10.69, 7.57, 13.21], [2.44, 4.41, 3.53], [3.81, 1.61, 1.36], [13.11, 1.85, 8.56], [2.55, 14.26, 4.15], [11.55, 9.89, 10.33]]}}, "density": {"method": "The volume that VASP's r²SCAN+rVV10 gave after the learned potential's quench.", "known_error": "It was about 4% under the measured density in 32 chalcogenide glasses and films.", "g_per_cm3": 5.4}, "thermal_conductivity": {"method": "Calculated by the harmonic theory of Allen and Feldman, in r²SCAN+rVV10 without spin, by our plane-wave PAW DFT code. That relaxed the cell's atoms again at its volume, to 0.003 eV/Å, and found its force constants by perturbation theory, at 420 eV and Γ. They were interpolated to 4×4×4 wavevectors, with the long-ranged forces of the Born charges. A mode's diffusivity sums its couplings to the others by the heat flux, and we gave that sum's delta function a Gaussian's standard deviation of 0.31 meV, which is four spacings of the lower half of the modes. The modes have Bose–Einstein statistics, and the structure is frozen at every temperature. Anharmonicity, the long free paths of sound waves, any electrons' heat and a film's interfaces are left out.", "known_error": "It usually reads low, and it failed its check on changes. For about 35 chalcogenide glasses and films at room temperature, it gave a median of about 0.75 of the measured value, and 0.6 to 1.15 for eight in ten. Most bulk selenides read about 0.7, as did Ge₂Sb₂Te₅, the best-measured film, while one laboratory's films and two Te-rich glasses mostly read high. It followed the changes among bulk Ge–Ga–Se glasses, but among like tellurides it did worse than assuming none. Other temperatures are unchecked, and many such glasses soften or crystallise below 600 K.", "cautions": ["Some of these results are doubtful; see the notes after them."], "at_300_k_w_per_m_k": 0.135, "along_x_y_and_z_at_300_k_w_per_m_k": [0.133, 0.14, 0.131], "by_temperature_w_per_m_k": {"100 K": 0.127, "150 K": 0.132, "200 K": 0.133, "250 K": 0.134, "300 K": 0.135, "400 K": 0.135, "500 K": 0.136, "600 K": 0.136}, "notes_on_the_results": {"cautions": ["In this cell, some interpolated modes away from Γ are imaginary, and are left out."]}}, "dielectric_response": {"method": "Perturbation theory in r²SCAN+rVV10 by our DFT code, on one shifted k-point, with the ions' part from the harmonic modes at Γ. One soft mode can dominate that part in a cell.", "known_error": "These weren't checked against measurements, and defect levels in a quenched cell's gap can inflate them. In 99 chalcogenide cells the electronic constant was a median 6% above that of a method in VASP, and the static one 9%. In this cell, the program warned that the k-points may be too few for this response.", "electronic_dielectric_constant": 16.4, "static_dielectric_constant": 32.1, "mean_born_charges_e": {"As": 0.94, "Ga": 2.72, "Te": -0.86}}, "run_times": ["r²SCAN+rVV10 relaxation, perturbation theory with a field and Allen–Feldman sums in our DFT code (100 atoms): 3,942 s on 16 vCPUs (AMD EPYC)."]}